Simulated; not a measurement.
{"formula": "Ca4MgAl2Si3O14", "space_group": "P1", "property": "electric field gradients and quadrupole couplings", "method": {"name": "r²SCAN", "program": "dft", "known_error": "In our tests on 74 crystals, 83 quadrupole couplings of various elements lay typically 10% from the measured ones, and within 25% four times in five, though small ones can be far off."}, "notes": ["The gradients are for atoms at rest. Vzz is the tensor's principal value of largest size. A coupling is the size of eQVzz/h, for the isotope's tabulated quadrupole moment Q (Stone, IAEA, INDC(NDS)-0833, 2021). A site's number counts its element's sites in the structure's order.", "The remaining notes are on the crystal's structure and ground state.", "The gap in r²SCAN is typically 20 to 30% too narrow, by our tests."], "caution": "Some of these results are doubtful; see the notes after them.", "structure": {"cell": {"a": 5.023, "b": 7.742, "c": 7.777, "alpha": 90.12, "beta": 89.68, "gamma": 89.62}, "sites": [["Ca", "1a", 0, 0, 0], ["Ca", "1a", 0.0238, 0.3421, 0.332], ["Ca", "1a", 0.0233, 0.849, 0.5247], ["Ca", "1a", 0.0347, 0.5292, 0.8442], ["Mg", "1a", 0.5222, 0.1776, 0.6641], ["Al", "1a", 0.5291, 0.6765, 0.1741], ["Al", "1a", 0.5688, 0.8137, 0.8133], ["Si", "1a", 0.4626, 0.0313, 0.3042], ["Si", "1a", 0.4741, 0.3224, 0.0303], ["Si", "1a", 0.585, 0.5349, 0.5222], ["O", "1a", 0.2275, 0.8096, 0.8139], ["O", "1a", 0.266, 0.5389, 0.5169], ["O", "1a", 0.3056, 0.0904, 0.477], ["O", "1a", 0.3316, 0.2924, 0.8483], ["O", "1a", 0.3312, 0.4989, 0.1093], ["O", "1a", 0.3242, 0.8483, 0.2467], ["O", "1a", 0.3469, 0.168, 0.1556], ["O", "1a", 0.7083, 0.6628, 0.6683], ["O", "1a", 0.7283, 0.6058, 0.3442], ["O", "1a", 0.7257, 0.7455, 0.0046], ["O", "1a", 0.7294, 0.3513, 0.5545], ["O", "1a", 0.7383, 0.9995, 0.7567], ["O", "1a", 0.7804, 0.0276, 0.3053], ["O", "1a", 0.792, 0.3239, 0.039]], "relaxed_in": "r²SCAN", "starting_structure": "a calculated one from the Materials Project"}, "values": {"sites": {"Ca1": {"Vzz_1e21_V_per_m2": -3.48, "asymmetry": 0.36, "isotope": "43Ca", "quadrupole_coupling_size_MHz": 3.43, "highest_NQR_line_MHz": 0.726}, "Ca2": {"Vzz_1e21_V_per_m2": -2.78, "asymmetry": 0.44, "isotope": "43Ca", "quadrupole_coupling_size_MHz": 2.74, "highest_NQR_line_MHz": 0.576}, "Ca3": {"Vzz_1e21_V_per_m2": -2.7, "asymmetry": 0.48, "isotope": "43Ca", "quadrupole_coupling_size_MHz": 2.67, "highest_NQR_line_MHz": 0.558}, "Ca4": {"Vzz_1e21_V_per_m2": -4.0, "asymmetry": 0.39, "isotope": "43Ca", "quadrupole_coupling_size_MHz": 3.95, "highest_NQR_line_MHz": 0.832}, "Mg": {"Vzz_1e21_V_per_m2": 1.09, "asymmetry": 0.94, "isotope": "25Mg", "quadrupole_coupling_size_MHz": 5.23, "highest_NQR_line_MHz": 1.4}, "Al1": {"Vzz_1e21_V_per_m2": -1.31, "asymmetry": 0.54, "Vzz_axis": "at 21° to its shortest bond (to O)", "isotope": "27Al", "quadrupole_coupling_size_MHz": 4.65, "highest_NQR_line_MHz": 1.33}, "Al2": {"Vzz_1e21_V_per_m2": -2.81, "asymmetry": 0.67, "Vzz_axis": "at 18° to its shortest bond (to O)", "isotope": "27Al", "quadrupole_coupling_size_MHz": 9.97, "highest_NQR_line_MHz": 2.79}, "Si1": {"Vzz_1e21_V_per_m2": -3.77, "asymmetry": 0.89}, "Si2": {"Vzz_1e21_V_per_m2": -4.01, "asymmetry": 0.75}, "Si3": {"Vzz_1e21_V_per_m2": -3.01, "asymmetry": 0.54}, "O1": {"Vzz_1e21_V_per_m2": -0.96, "asymmetry": 0.88, "isotope": "17O", "quadrupole_coupling_size_MHz": 0.593, "highest_NQR_line_MHz": 0.16}, "O2": {"Vzz_1e21_V_per_m2": 3.66, "asymmetry": 0.2, "isotope": "17O", "quadrupole_coupling_size_MHz": 2.27, "highest_NQR_line_MHz": 0.674}, "O3": {"Vzz_1e21_V_per_m2": 4.17, "asymmetry": 0.39, "isotope": "17O", "quadrupole_coupling_size_MHz": 2.58, "highest_NQR_line_MHz": 0.754}, "O4": {"Vzz_1e21_V_per_m2": 4.1, "asymmetry": 0.19, "isotope": "17O", "quadrupole_coupling_size_MHz": 2.54, "highest_NQR_line_MHz": 0.756}, "O5": {"Vzz_1e21_V_per_m2": 4.54, "asymmetry": 0.41, "isotope": "17O", "quadrupole_coupling_size_MHz": 2.81, "highest_NQR_line_MHz": 0.817}, "O6": {"Vzz_1e21_V_per_m2": 4.47, "asymmetry": 0.35, "isotope": "17O", "quadrupole_coupling_size_MHz": 2.77, "highest_NQR_line_MHz": 0.812}, "O7": {"Vzz_1e21_V_per_m2": 6.4, "asymmetry": 0.32, "isotope": "17O", "quadrupole_coupling_size_MHz": 3.96, "highest_NQR_line_MHz": 1.16}, "O8": {"Vzz_1e21_V_per_m2": 3.97, "asymmetry": 0.22, "isotope": "17O", "quadrupole_coupling_size_MHz": 2.46, "highest_NQR_line_MHz": 0.73}, "O9": {"Vzz_1e21_V_per_m2": 3.88, "asymmetry": 0.47, "isotope": "17O", "quadrupole_coupling_size_MHz": 2.4, "highest_NQR_line_MHz": 0.693}, "O10": {"Vzz_1e21_V_per_m2": -1.4, "asymmetry": 0.99, "isotope": "17O", "quadrupole_coupling_size_MHz": 0.865, "highest_NQR_line_MHz": 0.229}, "O11": {"Vzz_1e21_V_per_m2": 3.86, "asymmetry": 0.2, "isotope": "17O", "quadrupole_coupling_size_MHz": 2.39, "highest_NQR_line_MHz": 0.71}, "O12": {"Vzz_1e21_V_per_m2": -1.76, "asymmetry": 0.98, "isotope": "17O", "quadrupole_coupling_size_MHz": 1.09, "highest_NQR_line_MHz": 0.29}, "O13": {"Vzz_1e21_V_per_m2": 3.79, "asymmetry": 0.31, "isotope": "17O", "quadrupole_coupling_size_MHz": 2.34, "highest_NQR_line_MHz": 0.69}, "O14": {"Vzz_1e21_V_per_m2": 3.8, "asymmetry": 0.14, "isotope": "17O", "quadrupole_coupling_size_MHz": 2.35, "highest_NQR_line_MHz": 0.703}}}, "ground_state": {"method": "r²SCAN", "program": "dft", "energy_above_hull_meV_per_atom": 35, "magnetic_order": "none"}, "notes_on_the_results": {"notes": ["By Löwdin's projections, Al1's p orbital along the axis of Vzz holds 0.40 electrons, and the two across it 0.40 each on average; Al2's p orbital along the axis of Vzz holds 0.45 electrons, and the two across it 0.43 each on average. These counts move charge from anions to cations, so they compare only between sites with like neighbours, and to about 0.03 electron. In our tests an imbalance of under 0.2 electron followed the gradient poorly.", "Where the asymmetry is near 1, Vzz's sign and axis say little."]}, "run_times": {"this_property": ["r²SCAN single point with electric field gradients (24 atoms, 128 k-points): 17 s on 16 vCPUs (AMD EPYC).", "r²SCAN single point (24 atoms, 128 k-points): 29 s on 16 vCPUs (AMD EPYC).", "Together these used 12 vCPU-minutes."]}}